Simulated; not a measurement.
{"formula": "Ag5AuTe4", "space_group": "C2/m", "property": "Bader charges", "method": {"name": "r²SCAN+rVV10, with Bader's analysis of the density", "program": "our DFT code", "known_error": "In our tests on over 100 crystals, our DFT code's and VASP's mean charges of an element differed by 0.01 e in the median, and by about 0.3 e at most, in perchlorates, where our DFT code's match a calculation with all the electrons."}, "notes": ["Sites are numbered by element in the order of the structure's list, and are given only where an element's atoms differ by 0.05 e or more.", "A Bader charge is not an oxidation state: in a salt it's usually smaller, and in an alloy it also counts how the atoms share the space.", "Our own script averages the atoms' charges, and gives any maximum of the density on a bond between two like atoms of a non-metal or metalloid to those atoms.", "Electrons between the atoms, as in an electride, count as an atom's unless the density has a maximum there.", "The values leave out spin–orbit coupling."], "values": {"mean_charges_e": {"Ag": 0.2, "Au": -0.31, "Te": -0.17}, "charges_of_unlike_sites_e": {"Ag1": 0.16, "Ag2": 0.22, "Ag3": 0.19}, "mean_basin_volumes_Å3": {"Ag": 19.6, "Au": 22.4, "Te": 34.7}}, "structure": {"cell": {"a": 14.543, "b": 4.174, "c": 8.559, "beta": 94.91}, "sites": [["Ag", "2a", 0, 0, 0], ["Ag", "4i", 0.362, 0, 0.5704], ["Ag", "4i", 0.4571, 0, 0.2518], ["Au", "2c", 0, 0, 0.5], ["Te", "4i", 0.1655, 0, 0.6646], ["Te", "4i", 0.3803, 0, 0.9001]], "relaxed_in": "r²SCAN+rVV10", "starting_structure": "a calculated one from the Alexandria database"}, "ground_state": {"method": "r²SCAN+rVV10", "program": "our DFT code", "energy_above_hull_meV_per_atom": 72, "magnetic_order": "none"}, "run_times": {"this_property": ["Our DFT code, r²SCAN+rVV10 single point with Bader charges (10 atoms, 384 k-points): 14 s on 16 vCPUs (AMD EPYC)."]}}